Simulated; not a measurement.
{"formula": "K3InI4", "space_group": "Cmmm", "property": "orbital make-up of the electronic states", "method": {"name": "r²SCAN+rVV10, with Löwdin's projections of the states", "program": "our DFT code", "known_error": "In our tests on 61 crystals, our DFT code and VASP agreed within 0.05 eV on a centre and 1 point on a share nine times in ten, but another choice of orbitals often changes a share by 10 to 60% of itself, and typically moves a centre by 0.1 eV, or by 0.3 for an early metal's d and 0.7 for a metal's p."}, "notes": ["Our DFT code projects the states on free atoms' orbitals, made orthogonal by Löwdin's method, and our own script averages over energy, so counts and shares are approximate.", "A shell's centre is the mean energy of the middle 80% of its filled states, over all its element's atoms, and its marks are the means around their 10% and 90% points. Its count includes its share of the bonds, so a formally empty shell has one too.", "Energies are from the valence-band top, and states are counted down to −17 eV. A shell may have gaps between its marks, so its centre is a mean and needn't be a level. Weight in a distant band can pull a mark far out, and the centre too.", "The shares of the highest filled and the lowest empty state are means over any states that are degenerate with them. Those within 0.3 eV can differ, since a flatter band nearby can outweigh that state.", "The rest of the states lies in shells that aren't named, such as most elements' outer s, or in no orbital, as between the atoms. Most metals' empty p shells aren't projected on, so their neighbours' counts and shares take in part of that weight.", "These states are calculated without spin–orbit coupling, which would split I 5p and In 5p.", "The remaining notes are on the crystal's structure and ground state.", "The gap of a halide in r²SCAN+rVV10 is typically 25 to 35% too narrow, by our tests."], "values": {"filled_shells": {"K 3p": {"electrons_per_atom": 6.0, "centre_eV": -13.3, "lower_mark_eV": -13.4, "upper_mark_eV": -13.2}, "In 5s": {"electrons_per_atom": 2.0, "centre_eV": -2.49, "lower_mark_eV": -3.9, "upper_mark_eV": -0.1}, "In 5p": {"electrons_per_atom": 1.0, "centre_eV": null, "lower_mark_eV": null, "upper_mark_eV": -1.7}, "I 5p": {"electrons_per_atom": 5.6, "centre_eV": -1.67, "lower_mark_eV": -2.5, "upper_mark_eV": -1.1}}, "shares_within_0.3_eV_of_the_valence_band_top_percent": {"I 5p": 58, "In 5s": 38, "the rest": 3}, "shares_within_0.3_eV_of_the_conduction_band_bottom_percent": {"In 5p": 68, "I 5p": 6, "the rest": 26}, "shares_of_the_highest_filled_state_percent": {"I 5p": 60, "In 5s": 37, "the rest": 2}, "shares_of_the_lowest_empty_state_percent": {"In 5p": 63, "I 5p": 3, "the rest": 34}}, "structure": {"cell": {"a": 9.897, "b": 13.978, "c": 4.935}, "sites": [["K", "2a", 0, 0, 0], ["K", "4f", 0.25, 0.25, 0.5], ["In", "2b", 0.5, 0, 0], ["I", "4h", 0.2506, 0, 0.5], ["I", "4i", 0, 0.2505, 0]], "relaxed_in": "r²SCAN+rVV10", "starting_structure": "a calculated one from the Alexandria database"}, "ground_state": {"method": "r²SCAN+rVV10", "program": "our DFT code", "energy_above_hull_meV_per_atom": 21, "magnetic_order": "none"}, "notes_on_the_results": {"notes": ["Part of In 5p lies far down, among the s bands, which pull its lower mark down to −11.7 eV, and can pull its centre too, which comes out at −3.21 eV, so neither is given as a value.", "The highest energy at which K 3p holds most of the states is −13.21 eV, and the next band begins 1.20 eV above that."]}, "run_times": {"this_property": ["Our DFT code, r²SCAN+rVV10 single point with density of states (8 atoms, 45 k-points, 539-point k-mesh for the density of states): 37 s on 16 vCPUs (Intel Xeon)."]}}